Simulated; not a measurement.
{"formula": "BN2S2OF7", "space_group": "P2_1/m", "property": "refractive index and optical absorption", "method": {"name": "r²SCAN+rVV10 by independent particles, moved to HSE06's gap, without excitons, local fields, phonons or spin–orbit coupling", "program": "dft", "known_error": "In our tests on three crystals of molecules or rare-gas atoms the refractive index was 6 to 9% too high, partly because their relaxed cells are denser than the measured ones."}, "notes": ["Local fields, which are strong in a molecule or a molecular ion, would lower the index most along its bonds, and can halve the birefringence.", "The onsets rest on HSE06's gap, which is too narrow in such crystals, and leave out excitons, which lower a real edge and so take back much of that error, or reverse it. In our two tests, that gap lay 0.3 and 0.4 eV above the measured edge of absorption.", "The remaining notes are on the crystal's structure and ground state.", "In a crystal of molecules, the gap in r²SCAN+rVV10 was typically 35 to 45% narrower than by G₀W₀ in our tests."], "values": {"refractive_index_at_long_wavelengths": 1.51, "electronic_permittivity": 2.29, "refractive_index_at_589_nm": 1.52, "refractive_index_at_589_nm_by_polarisation": {"along b": 1.45, "at 13° from c": 1.53, "at 32° from a": 1.59}, "birefringence_at_long_wavelengths": 0.138, "birefringence_at_589_nm": 0.145, "abbe_number": 72, "onset_of_direct_absorption_at_1_per_μm_eV": 7.74, "onset_above_band_gap_eV": 0.22, "onset_of_direct_absorption_at_10_per_μm_eV": 8.04, "direct_absorption_at_589_nm_per_μm": 0, "efficiency_of_an_ideal_solar_cell_0.5_μm_thick_by_direct_absorption_percent": 0.0}, "structure": {"cell": {"a": 5.768, "b": 7.643, "c": 8.005, "beta": 109.66}, "sites": [["B", "2e", 0.1481, 0.25, 0.1735], ["N", "2e", 0.6415, 0.25, 0.6539], ["N", "2e", 0.9579, 0.25, 0.978], ["S", "2e", 0.711, 0.25, 0.8625], ["S", "2e", 0.8306, 0.25, 0.5602], ["O", "2e", 0.0863, 0.25, 0.6438], ["F", "2e", 0.3797, 0.25, 0.1603], ["F", "4f", 0.1083, 0.1003, 0.2593], ["F", "4f", 0.2498, 0.6015, 0.5729], ["F", "4f", 0.4598, 0.6019, 0.1192]], "relaxed_in": "r²SCAN+rVV10", "starting_structure": "a calculated one from the Materials Project"}, "ground_state": {"method": "r²SCAN+rVV10", "program": "dft", "energy_above_hull_meV_per_atom": 255, "magnetic_order": "none"}, "notes_on_the_results": {"notes": ["Every transition is moved up by 1.31 eV, which makes the least direct gap 7.54 eV, as in HSE06. The band gap in HSE06 is 7.52 eV, and without phonons nothing is absorbed between the two.", "The transition across r²SCAN+rVV10's least direct gap, at Γ, is weak: its Kane energy 2|p|²/m is 0.13 eV, as a mean over polarisations. That is summed over the 2 transitions within about 0.03 eV of the lowest. The first transition at that point whose mean Kane energy is 1 eV or more lies 1.01 eV higher.", "Some polarisation reaches 1 per μm at 7.61 eV, and at 7.99 eV all of them do, a spread of 0.39 eV. The first polarisation lies at 26° from a and the last at 52° from c, 84° apart.", "Up to 15 eV, the mean ε₂, smoothed by 0.1 eV, has 5 peaks, of which the lowest in energy and the most prominent are 1.8 at 8.5 eV, 3.2 at 9.6 eV, 3.5 at 10.1 eV and 1.9 at 12.4 eV."]}, "run_times": {"this_property": ["HSE06 single point with band energies (26 atoms, 20 k-points, bands at 7 k-points): 15 s on 16 vCPUs (AMD EPYC).", "r²SCAN+rVV10 single point with independent-particle optics (26 atoms, 48 k-points, 24-point k-mesh for the optics, 159 bands, k·p interpolation between the k-points): 36 s on 16 vCPUs (Intel Xeon).", "r²SCAN+rVV10 single point with independent-particle optics (26 atoms, 48 k-points, 1 k-point for the optics, 52 empty bands): 27 s on 16 vCPUs (Intel Xeon).", "Together these used 21 vCPU-minutes."]}}